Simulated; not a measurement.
{"formula": "GeBr2F10", "space_group": "P2_1/c", "property": "relaxed structure and formation energy", "method": {"name": "r²SCAN+rVV10", "program": "dft", "known_error": "On crystals of molecules or chains in our tests, it missed measured formation enthalpies by 0.07 eV per atom and volumes by 3% on average; but in 131 F-rich crystals, r²SCAN+rVV10, mostly without a U, made every volume smaller than the measured one, by 6% on average. Its competing phases and elements may have used any of our builds. Put on one zero, their energies agreed within 0.13 meV per atom in nine of ten, but about one magnetic run in fifty ended in another state."}, "notes": ["A learned potential took the relaxation's first steps, and DFT finished it. No distortion of lower symmetry was looked for, except any that an order of spins or orbitals brings, so the crystal may be unstable against one.", "The hull is built from a list of measured and predicted phases of these elements, in the same method. Most of those were relaxed by a learned potential and then loosely by DFT, which in a few left the potential's cell as it was.", "A label such as F1 counts that element's sites, in the structure's order.", "The gap of a halide in r²SCAN+rVV10 is typically 25 to 35% too narrow, by our tests."], "structure": {"cell": {"a": 5.045, "b": 12.551, "c": 6.46, "beta": 115.41}, "sites": [["Ge", "2a", 0, 0, 0], ["Br", "4e", 0.317, 0.1374, 0.6628], ["F", "4e", 0.0104, 0.1823, 0.4226], ["F", "4e", -0.0093, 0.0403, 0.7229], ["F", "4e", 0.2873, 0.5979, 0.5358], ["F", "4e", 0.2692, 0.0951, 0.1425], ["F", "4e", 0.4469, 0.7141, 0.9101]], "relaxed_in": "r²SCAN+rVV10", "before_relaxation": {"source": "a calculated one from the Materials Project", "space_group": "P2_1/c", "cell": {"a": 5.006, "b": 13.307, "c": 6.418, "beta": 115.33}, "sites": [["Ge", "2a", 0, 0, 0], ["Br", "4e", 0.3203, 0.1359, 0.6648], ["F", "4e", 0.0027, 0.1773, 0.4266], ["F", "4e", 0.0112, 0.0358, 0.7255], ["F", "4e", 0.2716, 0.6007, 0.5402], ["F", "4e", 0.2879, 0.0835, 0.1525], ["F", "4e", 0.4556, 0.7172, 0.9075]]}}, "values": {"formation_energy_eV_per_atom": -1.613, "energy_above_hull_meV_per_atom": 0, "cohesive_energy_eV_per_atom": 2.84, "band_gap_eV": 3.56, "gap_is_direct": false, "least_direct_gap_eV": 3.65, "density_g_per_cm3": 3.8, "volume_Å3_per_atom": 14.21, "magnetic_order": "none", "dimensions_of_bonding": 1, "is_polar": false, "nearest_neighbours_Å": {"Ge–F": 1.74, "Br–F": 1.75}, "neighbours": {"Ge": "6 F (2 at 1.74 and 4 at 1.84 Å) [GeF₆ octahedron]", "Br": "4 F (2 at 1.75, 1 at 2.16 and 1 at 2.21 Å, the nearest two 92° apart)", "F1 and F5": "1 Br at 1.75 Å", "F2 and F3": "1 Ge at 1.84 Å and 1 Br at 2.16 to 2.21 Å (Ge–F–Br 128 to 130°)", "F4": "1 Ge at 1.74 Å"}, "lowest_mixture_of_other_formulas": [{"formula": "BrF3", "space_group": "Cmc2_1", "share_of_atoms": 0.615, "formation_energy_eV_per_atom": -0.96, "structure_is_from": "the Materials Project"}, {"formula": "GeF4", "space_group": "Cmce", "share_of_atoms": 0.385, "formation_energy_eV_per_atom": -2.577, "structure_is_from": "our own calculations"}], "energy_above_that_mixture_meV_per_atom": -31}, "measured": ["Measured on (BrF2)2GeF6 (monoclinic): density 3.46 g/cm³ (single crystal, X-ray density, single-crystal X-ray diffraction)."], "notes_on_the_results": {"notes": ["Through its 6 F, Ge shares corners with 4 Br. Through its 4 F, Br shares corners with 2 Ge.", "The strongest bonds, judged by their lengths, form chains, and the shortest contact between those is F–F at 2.72 Å.", "The formation energy is relative to diamond Ge, solid Br₂ and F₂ molecules.", "The GeF₄ in the mixture lies 25 meV per atom below a measured form, which is in space group I-43m (COD 1530188).", "No other structure of this formula was found to lie lower.", "No moments survive from a start with parallel spins.", "The band gap is indirect, from Γ to the zone-boundary point k = (0.5, 0, 0). The least direct gap lies at the zone-boundary point k = (0.5, 0, 0). Here k is in the reciprocal axes of the conventional cell."]}, "run_times": {"relaxation_and_ground_state": ["r²SCAN+rVV10 single point (26 atoms, 24 k-points, spin-polarised): 11 s on 16 vCPUs (AMD EPYC).", "r²SCAN+rVV10 relaxation, 3 runs (26 atoms): from 8 s (24 k-points, 2 steps) to 21 s (24 k-points, 11 steps) on 16 vCPUs (AMD EPYC), summing to 47 s.", "r²SCAN+rVV10 single point with band energies, 3 runs (26 atoms, 24 k-points): from 9 s (bands at 21 k-points) to 18 s (bands at 78 k-points) on 16 vCPUs (AMD EPYC), summing to 36 s.", "Together these used 25 vCPU-minutes."]}}